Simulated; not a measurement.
{"formula": "Ta12MoO33", "space_group": "C2", "property": "vacancy", "of": {"defect": "Ta vacancy", "site": ["Ta", "4c", 0.1305, 0.504, 0.2322], "charge": 0}, "method": {"name": "r²SCAN supercell, relaxed in a fixed cell", "program": "dft", "known_error": "In 25 pure metals the vacancy's energy was 0.3 eV from the measured one on average and up to 1.1 eV off, and five vacancies other than O's in compounds with a gap were 0.2 to 1.1 eV too low; no alloy or metallic compound was checked, and of magnetic compounds only two oxides, whose O vacancies were 0.3 and 0.9 eV too high."}, "notes": ["It is in a supercell of 138 atoms that repeats every 11.5 Å.", "In the compound the chemical potential of Ta is at most its element's, and wherever it is lower, the vacancy costs less by as much.", "Only the neutral defect was calculated, though in a crystal with a gap a charged one may cost less.", "An element's sites are numbered in the order in which the structure lists them.", "The values leave out spin–orbit coupling.", "The remaining notes are on the crystal's structure and ground state.", "The gap in r²SCAN is typically 20 to 30% too narrow, by our tests."], "structure": {"cell": {"a": 22.381, "b": 3.821, "c": 17.799, "beta": 123.43}, "sites": [["Ta", "4c", 0.035, 0.0015, 0.2862], ["Ta", "4c", 0.0831, 0, 0.6192], ["Ta", "4c", 0.1305, 0.504, 0.2322], ["Ta", "4c", 0.1337, 0.9953, 0.955], ["Ta", "4c", 0.2016, 0.0007, 0.5263], ["Ta", "4c", 0.2474, 0.4982, 0.1372], ["Mo", "2a", 0, 0.2481, 0], ["O", "2b", 0, -0.0002, 0.5], ["O", "4c", 0.0241, 0.0008, 0.6738], ["O", "4c", 0.0337, 0.5005, 0.0982], ["O", "4c", 0.049, -0.0001, 0.8442], ["O", "4c", 0.0504, 0.5015, 0.2696], ["O", "4c", 0.0719, 0.999, 0.0135], ["O", "4c", 0.0898, 0.5, 0.6311], ["O", "4c", 0.1058, 0.002, 0.2307], ["O", "4c", 0.1225, 0.0011, 0.4029], ["O", "4c", 0.1472, 0.0004, 0.5739], ["O", "4c", 0.1492, 0.4976, 0.9905], ["O", "4c", 0.1751, -0.0009, 0.7498], ["O", "4c", 0.1786, 0.4992, 0.1748], ["O", "4c", 0.1969, -0.0015, 0.9183], ["O", "4c", 0.2074, 0.501, 0.3491], ["O", "4c", 0.2218, 0.5008, 0.5189], ["O", "4c", 0.2233, -0.0019, 0.1013]], "relaxed_in": "r²SCAN", "starting_structure": "a calculated one from the Materials Project"}, "values": {"formation_energy_with_its_atom_put_in_its_element_eV": 14.37, "the_same_with_no_atom_moved_eV": 19.9, "element_as": "bcc Ta (space group Im-3m)", "change_of_net_moment_muB": 1.0}, "ground_state": {"method": "r²SCAN", "program": "dft", "energy_above_hull_meV_per_atom": 0, "magnetic_order": "none"}, "notes_on_the_results": {"notes": ["Of the sites that DFT relaxed, the cheapest is Ta3.", "Relaxing moves the nearest atoms: 5 O by between 0.69 Å inwards and 0.16 Å outwards. That counts only the distance from the site, and the whole move is up to 1.49 Å. The distances that shorten by 0.4 Å or more, to under 3.6 Å, are 1 O–O from 2.80 to 1.20 Å, 1 O–O from 2.83 to 1.68 Å, 1 O–Ta from 4.25 to 3.13 Å, 1 O–Ta from 3.88 to 3.36 Å, 1 O–O from 3.02 to 2.40 Å, 1 O–O from 3.99 to 3.14 Å and 3 more, which may include new bonds.", "The crystal's gap in r²SCAN is 2.79 eV, and the vacancy leaves 2.0 empty states in it, about 1.8 eV above the valence band, and 1.0 empty states in it, about 2.3 eV above the valence band.", "A learned potential (PET-OMat) gave DFT its first guesses. It also pushed the atoms around this vacancy to look for other minima, and the lowest that it reached in that way led DFT to a higher form. DFT also started from the undistorted crystal, and that gave the form that counts. 30 further starting structures for DFT, on three of the sites, had a new bond or two between the vacancy's anions, or one anion moved into the empty site. Those gave no clearly lower form. Also relaxed: Ta3 from a pushed guess, 0.03 eV higher (its largest move is O's 1.50 Å and its shortest new contact is O–O at 1.20 Å); Ta1 from a pushed guess, 0.13 eV higher (its largest move is O's 2.96 Å and its shortest new contact is O–O at 1.27 Å); Ta4 from the undistorted crystal, 0.30 eV higher (its largest move is O's 1.55 Å and its shortest new contact is O–O at 1.21 Å); Ta4 from a pushed guess, 0.33 eV higher; Ta1 from a starting structure with bonded anions, 0.58 eV higher; Ta6 from a pushed guess, 0.69 eV higher; Ta3 from a starting structure with bonded anions, 0.72 eV higher; Ta1 from a starting structure with bonded anions, 0.74 eV higher; Ta3 from a starting structure with bonded anions, 0.91 eV higher; Ta4 from a starting structure with bonded anions, 1.06 eV higher; Ta3 from a starting structure with bonded anions, 1.08 eV higher; Ta4 from a starting structure with bonded anions, 1.21 eV higher; and 18 more. Further sites were relaxed only with that potential, which can't rule out Ta2 and Ta5."]}, "run_times": {"this_property": ["The learned potential PET-OMat, relaxations of a supercell with a vacancy (137 atoms, 6 defect positions): 12 min on 16 vCPUs (AMD EPYC).", "r²SCAN relaxation in a fixed cell, 77 runs (4 k-points): from 65 s (138 atoms, 7 steps) to 10 min (137 atoms, spin-polarised, 25 steps) on 16 vCPUs (AMD EPYC), summing to 4.1 h.", "r²SCAN single point, 84 runs (137 atoms, spin-polarised): from 52 s to 6.6 min (both of those: 4 k-points) on 16 vCPUs (AMD EPYC), summing to 2.1 h.", "r²SCAN single point (46 atoms, 36 k-points): 22 s on 16 vCPUs (Intel Xeon 6975P-C).", "Together these used 103 vCPU-hours.", "Its runs, timed or not, include those on the perfect crystal, but not any shared ones behind its element's energy."]}}